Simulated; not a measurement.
{"formula": "MnNi5S", "space_group": "P4/mmm", "property": "magnetocrystalline anisotropy and orbital moments", "method": {"name": "r²SCAN with spin–orbit coupling, in the projected form, by second variation, summed by tetrahedra", "program": "dft", "known_error": "On 20 ferromagnetic metals in our tests, given their measured structures and orders, it had the measured easy direction for 16 and the anisotropy constant within a factor of two for 10, but another order can reverse its sign. r²SCAN has no unique form for spins that can tilt. On 60 random magnets with small cells, in the DFT code but with smearing, older PAW data and coarser k-meshes, the spin–orbit part in its multicollinear form, which we trust less, differed from the projected form's by a median of 21%, and had the other sign for 6. In the projected form, second variation came within 10% of self-consistent runs for 56 of the 58 of those that had both."}, "notes": ["The anisotropy is for 0 K, and includes the dipolar energy. We haven't tested the orbital moments against measurements.", "The remaining notes are on the crystal's structure and ground state.", "r²SCAN can give a metal moments that are too large, or that the real one lacks, and can choose the wrong order."], "values": {"anisotropy_constant_MJ_per_m3": -0.48, "anisotropy_energy_meV_per_magnetic_atom": -0.12, "easy_plane_at_right_angles_to": "c", "direction_is_clear_of_the_k_point_error": true, "orbital_moments_μB": {"spins along c": {"Mn": 0.014, "Ni1": 0.032, "Ni2": 0.018}, "spins along a": {"Mn": 0.015, "Ni1": 0.028, "Ni2": 0.019}}}, "structure": {"cell": {"a": 3.571, "c": 6.308}, "sites": [["Mn", "1a", 0, 0, 0], ["Ni", "1c", 0.5, 0.5, 0], ["Ni", "4i", 0, 0.5, 0.2882], ["S", "1d", 0.5, 0.5, 0.5]], "relaxed_in": "r²SCAN", "starting_structure": "a calculated one from the Alexandria database"}, "ground_state": {"method": "r²SCAN", "program": "dft", "energy_above_hull_meV_per_atom": 100, "magnetic_order": "antiferromagnetic"}, "notes_on_the_results": {"notes": ["In the calculated order, spins are parallel out to 5.65 Å, and opposed in all of the Mn–Mn pairs at 6.31 Å and in all of the Ni1–Ni1 pairs at 6.31 Å. That leaves out the Ni atoms with smaller moments. An element's sites are numbered as they come in the structure. The real crystal's pattern can be another.", "Spin–orbit coupling is added to the collinear state by second variation. In r²SCAN the spin moments within atomic spheres are Mn ±3.79, Ni1 ±0.55, Ni2 ±0.42 μB. The magnetic atoms are taken to be those of Mn and Ni1.", "The spins lie in the plane at right angles to c. Along c they cost 0.120 meV per magnetic atom more, so K = −0.48 MJ/m³, to within about 0.02 from the k-points and how they are summed.", "In meV per magnetic atom, the energy along a less that along c is made of −0.022 from spin–orbit coupling in second variation with smearing, +0.007 from removing the smearing and −0.105 from the dipolar fields between the atoms (without a sample's shape). Half the change in each element's spin–orbit energy is Mn +0.008, Ni −0.028, S −0.007. That splits what two elements cause together equally between them, and would add up to the first part if second order were exact.", "Orbital moments are means over a site's atoms, projected on orthogonalised (Löwdin) atomic orbitals, in second variation, and positive where parallel to the atom's spin.", "The dipolar part is summed over the spin density of the run without spin–orbit coupling. It leaves out each atom's field on itself, taking an atom to be all the points that lie nearest to it.", "In its projected form, r²SCAN sees the spin density only along the direction that is being tested, so a tilt of the spins away from that direction has no exchange field.", "The finest k-mesh has 2,904 points. The directions' energies are summed on it by tetrahedra, which have no smearing but converge more slowly with the k-mesh. The density, the spin and orbital moments and the elements' shares have a Gaussian smearing of 0.1 eV. The PAW data and the cutoff, of 528 eV, are the defaults of the DFT code."]}, "run_times": {"this_property": ["r²SCAN single point (14 atoms, 363 k-points, spin-polarised): 26 s on 4 vCPUs (Intel Xeon).", "NumPy and SciPy, dipolar sum over the spin density: 7 s on 4 vCPUs (Intel Xeon).", "r²SCAN single point with force-theorem magnetic anisotropy, continued from the converged state (14 atoms, 363 k-points, 2,904-point k-mesh for the non-self-consistent bands, spin-polarised): 9.0 min on 4 vCPUs (Intel Xeon).", "Together these used 38 vCPU-minutes."]}}